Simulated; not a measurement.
{"formula": "ZnS", "space_group": "R3m", "property": "relaxed structure and formation energy", "method": {"name": "r²SCAN", "program": "dft", "known_error": "On compounds other than oxides and halides in our tests, it missed measured formation enthalpies by 0.06 eV per atom and volumes by 1.6% on average. Its competing phases and elements may have used any of our builds. Put on one zero, their energies agreed within 0.13 meV per atom in nine of ten, but about one magnetic run in fifty ended in another state."}, "notes": ["A learned potential took the relaxation's first steps, and DFT finished it. No distortion of lower symmetry was looked for, except any that an order of spins or orbitals brings, so the crystal may be unstable against one.", "The hull is built from a list of measured and predicted phases of these elements, in the same method. Most of those were relaxed by a learned potential and then loosely by DFT, which in a few left the potential's cell as it was.", "A label such as Zn1 counts that element's sites, in the structure's order.", "A crystal with this formula and space group has been made, but this one began from another, predicted structure, and needn't have the same arrangement of atoms.", "The formation energy is relative to hcp Zn and orthorhombic S₈.", "The gap in r²SCAN is typically 20 to 30% too narrow, by our tests."], "values": {"formation_energy_eV_per_atom": -0.981, "energy_above_hull_meV_per_atom": 0, "cohesive_energy_eV_per_atom": 3.19, "band_gap_eV": 2.72, "gap_is_direct": true, "least_direct_gap_eV": 2.72, "density_g_per_cm3": 4.13, "volume_Å3_per_atom": 19.57, "magnetic_order": "none", "dimensions_of_bonding": 3, "is_polar": true, "nearest_neighbours_Å": {"Zn–S": 2.33}, "neighbours": {"Zn1, Zn2, Zn3, Zn4, Zn5, Zn6, Zn7 and Zn8": "4 S at 2.33 to 2.34 Å [ZnS₄ tetrahedron]", "S1, S2, S3, S4, S5, S6, S7 and S8": "4 Zn at 2.33 to 2.34 Å"}, "shortest_distances_of_other_pairs_Å": {"Zn–Zn": 3.81}, "lowest_mixture_of_other_formulas": [{"formula": "ZnS2", "space_group": "Pa-3", "share_of_atoms": 0.75, "formation_energy_eV_per_atom": -0.51, "structure_is_from": "the Materials Project"}, {"formula": "Zn", "share_of_atoms": 0.25}], "energy_above_that_mixture_meV_per_atom": -599}, "measured": ["Measured on ZnS (sphalerite, F-43m): band gap 3.6 eV.", "Measured on ZnS (zincblende, F-43m): band gap 3.54 eV (300 K, direct).", "Measured on ZnS (phase not stated): band gap 3.6 eV (300 K).", "Measured on ZnS (zincblende, F-43m): band gap 3.7 eV (300 K).", "Measured on ZnS (phase not stated): band gap 3.54 eV (bulk).", "Measured on ZnS (sphalerite, F-43m): band gap 3.8 eV (p-type).", "Measured on ZnS (phase not stated): cohesive energy 3.18 eV per atom (bulk 3D crystal).", "Measured on ZnS (phase not stated): cohesive energy 3.16 eV per atom.", "Measured on ZnS (zinc blende, F-43m): cohesive energy 609 kJ/mol, or 3.16 eV per atom.", "Measured on ZnS (hexagonal, P63mc): density 4.087 g/cm³ (298 K).", "Measured on ZnS (wurtzite, P63mc): density 4.1 g/cm³ (300 K).", "Measured on ZnS (hexagonal, P63mc): density 3980 kg/m³, or 3.98 g/cm³ (298 K).", "Measured on ZnS (phase not stated): formation enthalpy -1.068 eV/atom (298 K).", "Measured on ZnS (phase not stated): formation enthalpy -205.6 kJ/mol (298 K).", "Measured on ZnS (F-43m): formation enthalpy -205.98 kJ/mol, or -1.0674 eV/atom (298 K, more stable of two crystalline forms).", "Measured on ZnS (P63mc): volume 19.81 Å³/atom (diffraction).", "Measured on ZnS (10-layer polytype, P63mc): volume 19.76 Å³/atom (diffraction).", "Measured on ZnS (8-layer polytype, P63mc): volume 19.71 Å³/atom (diffraction)."], "structure": {"cell": {"a": 3.81, "c": 74.739}, "sites": [["Zn", "3a", 0, 0, 0], ["Zn", "3a", 0, 0, 0.0834], ["Zn", "3a", 0, 0, 0.2083], ["Zn", "3a", 0, 0, 0.2917], ["Zn", "3a", 0, 0, 0.4584], ["Zn", "3a", 0, 0, 0.5833], ["Zn", "3a", 0, 0, 0.7084], ["Zn", "3a", 0, 0, 0.8333], ["S", "3a", 0, 0, 0.0312], ["S", "3a", 0, 0, 0.1146], ["S", "3a", 0, 0, 0.2395], ["S", "3a", 0, 0, 0.3229], ["S", "3a", 0, 0, 0.4896], ["S", "3a", 0, 0, 0.6146], ["S", "3a", 0, 0, 0.7396], ["S", "3a", 0, 0, 0.8646]], "relaxed_in": "r²SCAN", "before_relaxation": {"source": "a calculated one from the Materials Project", "space_group": "R3m", "cell": {"a": 3.855, "c": 75.465}, "sites": [["Zn", "3a", 0, 0, 0], ["Zn", "3a", 0, 0, 0.0833], ["Zn", "3a", 0, 0, 0.2083], ["Zn", "3a", 0, 0, 0.2917], ["Zn", "3a", 0, 0, 0.4583], ["Zn", "3a", 0, 0, 0.5833], ["Zn", "3a", 0, 0, 0.7083], ["Zn", "3a", 0, 0, 0.8333], ["S", "3a", 0, 0, 0.0312], ["S", "3a", 0, 0, 0.1146], ["S", "3a", 0, 0, 0.2395], ["S", "3a", 0, 0, 0.3229], ["S", "3a", 0, 0, 0.4896], ["S", "3a", 0, 0, 0.6146], ["S", "3a", 0, 0, 0.7396], ["S", "3a", 0, 0, 0.8646]]}}, "notes_on_the_results": {"notes": ["Through its 4 S, each Zn shares corners with 12 Zn (Zn–S–Zn 109 to 110°).", "Another structure of this formula, a measured one (COD 9000107) in space group F-43m, lies 1 meV per atom below the crystal, which counts as a tie, and has nearly the same volume.", "No moments survive from a start with parallel spins.", "The band gap is direct, at Γ."]}, "run_times": {"relaxation_and_ground_state": ["The learned potential PET-MAD, first guess at the structure, which DFT may not use (16 atoms): 15 s on 4 vCPUs (AMD EPYC).", "r²SCAN single point, 2 runs (16 atoms): 22 s (169 k-points) and 35 s (49 k-points, spin-polarised) on 4 vCPUs (Intel Xeon).", "r²SCAN relaxation (16 atoms, 49 k-points, 4 steps): 22 s on 4 vCPUs (Intel Xeon).", "r²SCAN single point with band energies, 2 runs (16 atoms, 49 k-points): 24 s (bands at 8 k-points) and 49 s (bands at 38 k-points) on 4 vCPUs (Intel Xeon).", "Together these used 11 vCPU-minutes."]}}